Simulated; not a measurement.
{"formula": "NiFeCl5", "space_group": "C2/c", "property": "band gap", "method": {"name": "HSE06, without phonons or spin–orbit coupling", "program": "dft", "known_error": "In our tests on 44 magnetic insulators of 3d metals, HSE06 missed the measured gap, mostly an edge of absorption, by 0.7 eV on average, and was usually too wide."}, "notes": ["The least direct gap is taken within one spin.", "Coordinates of k are in the reciprocal axes of the conventional cell.", "The remaining notes are on the crystal's structure and ground state.", "r²SCAN+U+rVV10 can choose the wrong magnetic order, or give one to a crystal that really has none."], "values": {"band_gap_eV": 2.41, "gap_type": "indirect", "valence_top_at": "zone-boundary point k = (0.5, 0.5, 0)", "conduction_bottom_at": "zone-boundary point k = (0, 1, 0)", "least_direct_gap_eV": 2.5, "least_direct_gap_at": "zone-boundary point k = (0, 1, 0)", "sizes_of_the_largest_moments_within_atomic_spheres_μB": {"Fe": 3.93, "Ni": 1.67, "Cl": 0.11}}, "structure": {"cell": {"a": 7.41, "b": 11.166, "c": 8.621, "beta": 111.45}, "sites": [["Ni", "4a", 0, 0, 0], ["Fe", "4e", 0, 0.2941, 0.25], ["Cl", "4e", 0, 0.9163, 0.25], ["Cl", "8f", 0.1658, 0.1804, 0.1391], ["Cl", "8f", 0.1799, 0.4139, 0.4538]], "relaxed_in": "r²SCAN+U+rVV10 (U = 2.4 eV on Ni and 2.5 eV on Fe)", "starting_structure": "a calculated one from the Alexandria database"}, "ground_state": {"method": "r²SCAN+U+rVV10", "program": "dft", "energy_above_hull_meV_per_atom": 92, "band_gap_eV": 1.68, "magnetic_order": "ferrimagnetic"}, "notes_on_the_results": {"notes": ["Both edges belong to the minority spin."]}, "run_times": {"this_property": ["HSE06 single point with band energies (14 atoms, 3×3×3 k-mesh, bands at 5 k-points, spin-polarised): 23 s on 16 vCPUs (AMD EPYC)."]}}